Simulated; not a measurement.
{"material": "amorphous Fe₃₇B₃₂Co₃₁", "nominal_atomic_percent": {"B": 32.0, "Co": 31.0, "Fe": 37.0}, "how_its_cells_were_made": "The learned potential PET-OMat-S 1.0 cooled 4 melts of about 98 atoms (starting temperature 2600 to 2800 K) at 70 to 78 K/ps, with its pressure corrected to DFT's, to 45% of their starting temperature, and then to 300 K in a few ps. VASP, in r²SCAN at one k-point, with collinear spin from a ferromagnetic start, then relaxed each glass's atoms and volume at 0 K. So fast a quench leaves more disorder than a real glass has, and the composition may really crystallise or unmix.", "cell": "Number 1 of 4. One cell's values scatter about the glass's.", "atoms_in_the_cell": {"B": 31, "Co": 31, "Fe": 36}, "structure": {"method": "A learned potential's quench, relaxed in r²SCAN by VASP.", "cubic_cell_side_angstrom": 9.739, "positions_angstrom": {"B": [[3.34, 4.74, 2.93], [1.68, 1.17, 8.87], [0.75, 0.03, 0.2], [4.98, 3.42, 7.5], [1.03, 6.78, 7.43], [6.61, 0.45, 5.39], [5.91, 5.94, 8.79], [7.72, 8.77, 1.17], [6.35, 7.42, 3.78], [5.19, 0.81, 4.36], [7.7, 4.54, 6.25], [6.64, 3.97, 3.82], [5.04, 2.06, 0.59], [1.06, 0.27, 5.43], [1.88, 5.51, 3.57], [9.1, 6.9, 4.67], [2.71, 1.9, 2.98], [8.5, 1.12, 3.29], [7.98, 1.6, 8.64], [4.53, 8.65, 8.11], [9.69, 3.95, 0.41], [6.54, 5.87, 6.48], [7.42, 4.99, 2.64], [3.24, 4.0, 8.04], [4.2, 5.18, 1.49], [4.01, 8.61, 1.61], [1.8, 2.54, 7.64], [9.43, 7.58, 8.35], [4.89, 0.58, 7.92], [8.93, 2.44, 4.47], [8.06, 8.28, 7.53]], "Co": [[8.75, 5.45, 1.23], [9.64, 5.23, 3.35], [0.18, 5.62, 8.95], [0.97, 3.29, 2.05], [3.48, 3.17, 1.56], [0.92, 2.29, 5.83], [3.13, 0.96, 4.66], [9.68, 7.64, 0.71], [2.32, 9.34, 2.64], [2.02, 3.51, 4.11], [9.4, 0.01, 1.87], [9.66, 8.8, 4.07], [1.37, 8.65, 8.48], [7.44, 5.76, 4.6], [7.08, 9.42, 3.36], [5.97, 9.34, 9.56], [6.11, 7.53, 7.57], [8.59, 9.4, 9.2], [0.78, 1.34, 3.63], [5.2, 1.76, 6.24], [0.18, 8.4, 6.4], [9.52, 1.93, 0.17], [2.6, 5.89, 8.88], [6.07, 2.09, 8.64], [6.24, 5.66, 1.05], [1.16, 6.4, 5.28], [5.76, 4.15, 5.61], [8.64, 0.66, 5.35], [6.81, 2.01, 4.08], [7.0, 0.21, 7.34], [6.77, 4.4, 7.94]], "Fe": [[3.3, 3.11, 6.17], [0.02, 0.92, 7.51], [7.61, 3.58, 0.2], [9.38, 3.5, 7.9], [3.39, 6.87, 2.72], [1.79, 3.52, 9.44], [2.47, 8.36, 4.92], [8.69, 6.25, 6.86], [5.35, 5.55, 3.3], [3.43, 9.64, 9.56], [4.81, 9.16, 6.08], [4.49, 3.01, 3.9], [2.65, 0.47, 7.01], [7.41, 8.13, 5.48], [1.98, 1.36, 1.16], [4.79, 4.22, 9.51], [5.11, 6.92, 5.32], [4.5, 5.47, 7.3], [4.5, 7.16, 9.6], [1.69, 5.39, 1.36], [3.63, 2.09, 8.73], [1.64, 4.76, 6.93], [3.11, 7.46, 7.1], [4.65, 0.88, 2.24], [8.1, 7.24, 2.67], [5.92, 7.92, 1.78], [9.45, 4.22, 5.35], [5.94, 3.38, 1.95], [7.6, 7.05, 9.45], [7.61, 2.46, 6.48], [8.47, 3.11, 2.53], [4.62, 8.65, 3.7], [7.17, 1.2, 1.27], [0.94, 7.27, 2.83], [2.26, 7.71, 0.68], [3.41, 5.34, 5.04]]}}, "density": {"method": "The volume that VASP's r²SCAN gave after the learned potential's quench.", "known_error": "Against 31 measured amorphous metals it was 3% high on average, and its root-mean-square error in a change was 9%.", "g_per_cm3": 7.5}}